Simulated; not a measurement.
{"formula": "Ca2Cu(PO4)2", "space_group": "P-1", "property": "dielectric response", "method": {"name": "r²SCAN finite displacements for the vibrations and the Born charges, by forces and Berry phases, and HSE06 perturbation theory for the electronic permittivity, at 0 K, in its magnetic order", "program": "dft", "known_error": "In our tests of this method on magnetic insulators in which HSE06 gave a value, most of them with a U, the electronic permittivity was typically 5% from the measured one (12 crystals, whose mean errors reached 10%), and the static one typically 7% (15, many measured at room temperature, whose mean errors reached 21%)."}, "notes": ["Perturbation theory here doesn't take r²SCAN with spin, so the electronic permittivity is HSE06's, on the same structure.", "The indices and the reflectance, at normal incidence, hold well below the gap and above the vibrations, and the polarisability is by Clausius and Mossotti's relation. A single permittivity is a mean over directions, and the single index and the reflectance follow from the mean electronic permittivity. The principal indices are listed lowest first, and the birefringence is their spread.", "Tensors have x along a and y in the plane of a and b, and a Born tensor is that of the atom at its site's listed position, with a row for each direction of the field. An element's sites are numbered in the structure's order.", "The listed frequencies are harmonic, at Γ and transverse, with each degenerate set given once. Stability away from Γ wasn't calculated.", "The remaining notes are on the crystal's structure and ground state.", "r²SCAN can choose the wrong magnetic order, or give one to a crystal that really has none."], "caution": "The crystal's structure or ground state is in some doubt; see the notes after the results.", "values": {"static_permittivity": 6.66, "electronic_permittivity": 2.69, "ionic_permittivity": 3.97, "refractive_index": 1.64, "principal_refractive_indices": [1.587, 1.662, 1.672], "birefringence": 0.085, "reflectance_below_the_gap": 0.059, "electronic_polarisability_Å3_per_formula_unit": 14.5, "static_permittivity_tensor": [[6.93, -0.01, 0.39], [-0.01, 5.94, 0.52], [0.39, 0.52, 7.13]], "electronic_permittivity_tensor": [[2.78, 0.01, 0.04], [0.01, 2.67, -0.12], [0.04, -0.12, 2.63]], "born_charges_e": [{"site": "Ca", "mean": 2.45, "tensor": [[2.15, -0.04, 0.1], [-0.1, 2.54, 0.02], [0.08, 0.04, 2.65]]}, {"site": "Cu", "mean": 1.84, "tensor": [[2.49, 0.06, 0.28], [0.05, 1.79, -0.48], [0.06, -0.63, 1.23]]}, {"site": "P", "mean": 3.34, "tensor": [[3.72, 0.16, -0.42], [0, 2.98, -0.4], [0.23, -0.04, 3.33]]}, {"site": "O1", "mean": -1.72, "tensor": [[-1.73, 0.18, -0.11], [0.27, -1.84, 0.49], [-0.19, 0.37, -1.6]]}, {"site": "O2", "mean": -1.64, "tensor": [[-1.76, -0.36, 0.64], [-0.28, -1.24, 0.01], [0.35, -0.03, -1.93]]}, {"site": "O3", "mean": -1.66, "tensor": [[-2.44, 0.11, -0.31], [0.12, -1.33, 0.38], [-0.43, 0.33, -1.2]]}, {"site": "O4", "mean": -1.69, "tensor": [[-1.18, -0.09, -0.03], [-0.03, -2.01, -0.26], [-0.07, -0.36, -1.88]]}], "infrared_active_frequencies_cm-1": [127, 142, 183, 217, 227, 251, 271, 314, 372, 395, 528, 540, 599, 623, 945, 986, 1030, 1046], "permittivity_that_each_adds": [0.13, 0.45, 0.39, 0.16, 0.55, 0.4, 0.52, 0.47, 0.07, 0.01, 0.05, 0.1, 0.07, 0.13, 0.0, 0.19, 0.15, 0.12], "other_optical_frequencies_cm-1": [103, 135, 154, 180, 200, 241, 249, 291, 366, 385, 491, 550, 598, 635, 943, 978, 1052, 1083], "highest_polar_longitudinal_frequency_cm-1": 1125}, "structure": {"cell": {"a": 4.738, "b": 5.74, "c": 6.654, "alpha": 78.03, "beta": 87.63, "gamma": 72.13}, "sites": [["Ca", "2i", 0.3044, 0.313, 0.3262], ["Cu", "1a", 0, 0, 0], ["P", "2i", 0.3771, 0.2833, 0.7952], ["O", "2i", 0.2288, 0.5449, 0.663], ["O", "2i", 0.2211, 0.2331, 1.0013], ["O", "2i", 0.3044, 0.7195, 0.1559], ["O", "2i", 0.3737, 0.0881, 0.6704]], "relaxed_in": "r²SCAN", "starting_structure": "a calculated one from the Open Quantum Materials Database"}, "ground_state": {"method": "r²SCAN", "program": "dft", "energy_above_hull_meV_per_atom": 0, "magnetic_order": "ferromagnetic", "kind_of_order_is_decided_in_this_method": false}, "notes_on_the_results": {"notes": ["Of the 3.97 that the ions add to the mean permittivity, 0.55 comes from the vibration at 227 cm⁻¹ (kinetic energy 59% O and 32% Ca), 0.52 from that at 271 cm⁻¹ (48% Ca, 33% O and 15% Cu) and 0.47 from that at 314 cm⁻¹ (48% O and 34% Cu). The lowest vibration that adds 0.1 or more is at 127 cm⁻¹ (56% Cu, 28% O and 13% Ca), and adds 0.13. The polar vibrations' mean frequency, weighted by what each adds and taken over inverse squares, is 228 cm⁻¹.", "The lowest optical vibration's kinetic energy is 60% O, 26% Ca and 14% P, and the highest one's 59% O and 41% P.", "The structure's symmetry forbids piezoelectricity.", "For comparison, the crystal was relaxed again and calculated wholly in PBEsol, with a U of 7 eV on Cu. Its volume there is 0.7% smaller. Its gap on the k-mesh is then 2.20 eV. That gives a mean electronic permittivity of 3.08 and a static one of 7.39, with the lowest vibration at 100 cm⁻¹. That relaxation, and any run in PBEsol with phonons or Berry phases, count in this record's times, but not in its values.", "The remaining notes are on the crystal's structure and ground state.", "The magnetic order is undecided, since the lowest states are too close to rank with confidence.", "Without a U, the gap in r²SCAN of a compound with moments on an open d shell can be several times too narrow."]}, "run_times": {"this_property": ["r²SCAN finite-difference Γ-point phonons with their ground state (13 atoms, 100 k-points, spin-polarised): 2.0 min on 16 vCPUs (AMD EPYC).", "r²SCAN single point with Berry-phase polarisation, 40 runs (13 atoms, 150 k-points, spin-polarised): 6 to 39 s each on 16 vCPUs, summing to 15 min.", "HSE06 single point (13 atoms, 36 k-points, spin-polarised): 29 s on 16 vCPUs (Intel Xeon).", "HSE06 DFPT permittivity and Born charges with their ground state (13 atoms, 36 k-points, further k-points of its own for the field's response, spin-polarised): 5.6 min on 32 vCPUs (Intel Xeon).", "PBEsol+U single point, 4 runs (13 atoms, spin-polarised): from 8 s (36 k-points, light settings) to 13 s (60 k-points) on 4 vCPUs (Intel Xeon), summing to 40 s.", "PBEsol+U single point (13 atoms, 240 k-points, spin-polarised): 25 s on 16 vCPUs (Intel Xeon).", "PBEsol+U search for the lowest filling of the orbitals, 2 runs (13 atoms, 18 k-points, spin-polarised, light settings): 8 to 10 s each on 4 vCPUs (Intel Xeon).", "PBEsol+U relaxation (13 atoms, 60 k-points, spin-polarised, 8 steps): 17 s on 16 vCPUs (Intel Xeon).", "PBEsol+U single point with band energies, 2 runs (13 atoms, 240 k-points, spin-polarised): 33 s (bands at 45 k-points) and 36 s (bands at 219 k-points) on 16 vCPUs (Intel Xeon).", "PBEsol+U DFPT Γ-point phonons, permittivity and Born charges with their ground state (13 atoms, 100 k-points, further k-points of its own for the field's response, spin-polarised): 2.0 min on 16 vCPUs (Intel Xeon).", "Together these used 8.9 vCPU-hours."]}}